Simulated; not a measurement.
{"formula": "RbLiHfS3", "space_group": "Cmcm", "property": "point defect", "of": {"defect": "Rb vacancy"}, "method": {"name": "r²SCAN supercell at one k-point, searched from several starting structures in PBEsol, corrected for its size, and set against HSE06's band edges", "program": "VASP 6.6.1, with our DFT code for the band edges and the permittivity, and pydefect 0.10.1 for the correction", "known_error": "This sort of defect wasn't checked systematically, but donors' levels deeper than 0.1 eV were 0.4 eV from measured ones on average, and anion vacancies' 0.6 eV, and localised holes were up to 0.8 eV too deep; formation energies were 0.5 eV off for Schottky and Frenkel pairs, nearly all in halides, and a like calculation of neutral oxygen vacancies was 0.8 eV off."}, "notes": ["Charges from +1 to −1 were calculated, in a supercell of 60 atoms whose images lie 10.0 Å apart. There, at one mean-value k-point, away from Γ, VASP relaxed five defect structures with PBEsol, and then, with r²SCAN, the best at each charge that the defect held. A relaxation stops, often at its first step in the second functional, once it is predicted to gain under 4 meV more in the first or 8 meV in the second, and that gain is counted. One that runs out of steps may have up to 50 meV left. The size correction (after Kumagai and Oba) uses a static permittivity of 7 to 42 by axis.", "The remaining notes are on the crystal's structure and ground state.", "The gap in r²SCAN is typically 20 to 30% too narrow, by our tests."], "caution": "Some of these results are doubtful; see the notes after them.", "structure": {"cell": {"a": 3.789, "b": 14.504, "c": 9.967}, "sites": [["Rb", "4c", 0, 0.2624, 0.25], ["Li", "4c", 0, 0.5432, 0.25], ["Hf", "4a", 0, 0, 0], ["S", "4c", 0, 0.9517, 0.25], ["S", "8f", 0, 0.3837, 0.5433]], "relaxed_in": "r²SCAN", "starting_structure": "a calculated one, made by putting other elements into a structure from the Materials Project or the Crystallography Open Database and relaxing it with the learned potential PET-OMat"}, "values": {"host_band_gap_eV": 2.51, "stable_charges": [0, -1], "further_charges_may_be_stable": true, "transition_levels": [{"charges": "0/-1", "above_valence_band_eV": 0.27, "below_conduction_band_eV": 2.24, "kind": "hole localised at the defect"}], "formation_energy_with_fermi_level_at_valence_band_top_eV": {"0": 1.53, "-1": 1.81}, "formation_energy_with_fermi_level_in_mid_gap_eV": 0.55, "growth_for_these_energies": {"favours_the_defect": "most", "chemical_potentials_from_elements_at_0_K_eV": {"Rb": -2.42}, "in_equilibrium_with": ["the phases into which the crystal would decompose, in its place", "solid Rb₂HfS₃ from Alexandria", "solid HfS₂ from the Materials Project", "solid Rb₂HfS₄ from the Materials Project"]}, "opposite_growth": {"chemical_potentials_from_elements_at_0_K_eV": {"Rb": -1.03}, "in_equilibrium_with": ["the phases into which the crystal would decompose, in its place", "solid Li₂HfS₃ from Alexandria", "solid Li₂S from the Materials Project", "solid RbHf₂S₄ (structure by analogy)"], "adds_to_formation_energy_eV": 1.38}, "unpaired_electrons": {"0": 1, "-1": 0}, "capture_of_a_carrier": {"charge_before": 0, "captures": "electron", "zero_phonon_line_eV": 2.24, "relaxation_energy_eV": 1.12, "mean_phonon_energy_meV": 25, "huang_rhys_factor": 44.4, "classical_barrier_to_nonradiative_capture_eV": 0.28, "emission_peak_if_radiative_eV": 1.11, "emission_width_at_300_K_eV": 0.59}}, "ground_state": {"method": "r²SCAN", "program": "our DFT code", "energy_above_hull_meV_per_atom": 6, "magnetic_order": "none"}, "notes_on_the_results": {"notes": ["Aligned by the mean electrostatic potential, HSE06's valence-band top lies 0.34 eV below r²SCAN's, and its conduction-band bottom 0.21 eV above r²SCAN's, whose gap is 1.96 eV with the supercell's settings. These values leave out spin–orbit coupling, which narrows the ground state's gap by 0.02 eV. Unless it is said below, a deep level stays put while those edges move, so its depth changes by that edge's shift.", "At the level (0/−1) the hole is localised on a pair of S that were 3.45 Å apart. Its energy is taken from the orbital that it empties, in the distorted cell with that orbital filled, since r²SCAN would spread it out, and moves with the valence-band top from r²SCAN to HSE06. It isn't known whether the defect can turn positive, since no starting structure put a second hole into the first one's distortion.", "At a charge of −1, its 8 nearest S (at first 3.33 to 3.51 Å away) move about 0.05 Å outwards, its 2 nearest Li (at first 3.70 Å away) move about 0.05 Å inwards, and its 2 nearest Rb (at first 3.79 Å away) move about 0.35 Å inwards. At a charge of 0 the defect has the localised hole. It is shared by two S, which close from 3.45 to 3.00 Å and hold 40% and 37% of its orbital.", "These energies put the crystal 6 meV per atom above its competing phases of other formulas, which is within the functional's error, so it is taken as level with them, which narrows the chemical potentials' range or fixes them.", "At a charge of 0 the defect can capture an electron from the conduction-band bottom, which frees 2.24 eV. The atoms then move, by 5.9 amu^½ Å in mass-weighted distance, and give 1.12 eV to phonons, so the emission peaks at 1.11 eV. Of that relaxation, 0.27 eV is the correction for the cell's size, mostly for the ions' polarisation beyond it. The motion and its forces are only those within the cell. By the forces that set off that motion, the phonons' mean energy is 25 meV, and so the Huang–Rhys factor is 44. That makes the band 0.40 eV wide at half its height in the cold, and 0.59 eV at 300 K. The two states' parabolas cross 0.28 eV up, which is the classical barrier to capture without light. Any error in HSE06's gap passes into these energies. Stiff modes rule the phonons' mean energy, so the Huang–Rhys factor is a lower bound. In our tests in GaN, this method's emission peaks were 0.15 to 0.9 eV too low.", "With the Fermi level at the valence-band top, Li on Rb's site and a distant vacancy of Li together cost 0.8 eV less, so there this vacancy may turn into such a pair.", "With the Fermi level less than 0.70 eV below the conduction-band bottom its energy is below zero, so it would form until it had pushed the Fermi level back.", "HSE06 often makes so wide a gap too narrow, by a few tenths of an eV or, in the widest, by over 2 eV, so levels may lie further from one edge or both than is given, and one just inside the true gap may be missed. The edges' error also passes into the formation energies of charged states, and of those with a shallow or localised carrier.", "Another form of this crystal is 2 meV per atom lower, so this one may be unstable to a distortion that this supercell can't hold."]}, "run_times": {"this_property": ["Our DFT code, r²SCAN single point (12 atoms, 48 k-points): 9 s on 4 vCPUs (AMD EPYC).", "Our DFT code, HSE06 single point with band energies (12 atoms, 48 k-points, bands at 3 k-points): 77 s on 16 vCPUs (AMD EPYC).", "Our DFT code, r²SCAN single point with band energies (12 atoms, 80 k-points, bands at 4 k-points): 11 s on 4 vCPUs (AMD EPYC).", "Our DFT code, r²SCAN DFPT Γ-point phonons, permittivity and Born charges with their ground state (12 atoms, 81 k-points, 375-point k-mesh for the density and further k-points of its own for the field's response): 87 s on 16 vCPUs (AMD EPYC).", "pydefect, finite-size charge corrections, 12 runs: 2 to 3 s each on 4 vCPUs (Intel Xeon), summing to 27 s.", "Its runs, timed or not, include those on the perfect crystal, and any on an element, but not those behind its hull of competing phases."]}}